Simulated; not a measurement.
{"formula": "TiS3", "space_group": "P2_1/m", "property": "a U for most anions' p and metals' d shells, and the gap", "method": {"name": "ACBN0, starting from the crystal as relaxed in r²SCAN+rVV10", "program": "Octopus 16.4; Quantum ESPRESSO 7.5", "run_in": "PBEsol+U by ACBN0", "as_run": ["Octopus calculated a U, less its J, for each shell below, from its own orbitals and occupations by ACBN0, self-consistently in PBEsol, without spin or spin–orbit coupling and with no atom moved."], "by_quantity": ["band gap: PBEsol with ACBN0's U's"], "in_general": "ACBN0 gives most anions' p shells and most metals' filled or filling d shells a U, from their Hartree–Fock energy, self-consistently in PBEsol without spin–orbit coupling. Its orbitals aren't orthogonalised, which can change gaps by 1 eV. A magnet starts from its ground state's order, and its orbitals' states aren't searched. On 67 crystals, four magnetic, our tests missed measured gaps by 0.5 eV on average, and by up to 2.4. Octopus calculates the U's and the bands, and Quantum ESPRESSO checks the gap with the same U's. Our own scripts read the gaps from them."}, "notes": ["Octopus calculated a U, less its J, for each shell below, from its own orbitals and occupations by ACBN0, self-consistently in PBEsol, without spin or spin–orbit coupling and with no atom moved.", "The band edges were sought on the k-mesh, and at the ground state's own edges and nearest valleys."], "values": {"band_gap_by_ACBN0_in_eV": 0.59, "mean_U_of_the_most_electronegative_anion's_p_shell_by_ACBN0_in_eV": 4.8}, "structure": {"cell": {"a": 4.996, "b": 3.402, "c": 8.818, "beta": 97.44}, "sites": [["Ti", "2e", 0.2155, 0.25, 0.3476], ["S", "2e", 0.0293, 0.25, 0.822], ["S", "2e", 0.6227, 0.25, 0.8254], ["S", "2e", 0.7381, 0.25, 0.4498]], "relaxed_in": "r²SCAN+rVV10", "starting_structure": "a measured one from the Crystallography Open Database"}, "notes_on_the_results": {"notes": ["Hubbard U: Ti 3d 0.65, S1 3p 4.87, S2 3p 4.76 and S3 3p 4.68 eV. No other shell gets one. A state counts towards a U by its share on that shell, so the U is smaller, often by half, where the shell's band mixes with another.", "Band gap: those U's give 0.59 eV (Quantum ESPRESSO, which checks it, gives 0.58 eV). It is indirect, and the least direct one is 0.62 eV. In plain PBEsol, on the same structure, the gap is 0.18 eV."]}, "run_times": {"this_calculation": ["Octopus, PBEsol ACBN0 self-consistent DFT+U ground state with a second run without U (8 atoms, 32 k-points, 20×30×52 real-space grid): 4.8 min on 16 vCPUs (AMD EPYC)."]}}